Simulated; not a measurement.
{"formula": "Mg8Rh4B", "space_group": "Fd-3m", "property": "optical response and colour of a metal", "method": {"name": "r²SCAN", "program": "dft", "known_error": "In our tests on 21 metals, its reflectance near 633 nm missed the measured one by 4 percentage points in the median, but by 19 to 28 in copper, TiN and AuAl₂, and in an earlier test by 38 in VN."}, "notes": ["The spectrum is that of independent particles, without local fields or spin–orbit coupling. The free electrons' damping isn't calculated, but taken as 0.1 eV. The transitions between bands are smeared by 0.1 eV, and their lifetimes, which would smooth peaks and dips, are left out.", "A reflectance is a flat surface's at normal incidence, and the colour is that of its mirror reflection in daylight. They and ε are means over polarisations. The film is free-standing and has that mean ε, and the sunlight is AM1.5G. The sphere is far smaller than the wavelength, and a value for a range is a mean over photon energy.", "The lowest plasmon is taken as the first energy at which ε₁ rises through zero with an ε₂ under 2, or under 5 if that zero is sharp. The strongest peak of energy loss can lie far higher. Over 8 eV ε₁ often grazes zero, so the plasmon can be many eV wide, and another zero could have counted. Its energy hasn't been tested against measurement."], "values": {"unscreened_plasma_energy_of_free_electrons_eV": 3.72, "lowest_plasmon_eV": 12.44, "interband_onset_eV": null, "reflectance_percent": {"450 nm": 57, "550 nm": 58, "633 nm": 60, "650 nm": 60}, "permittivity_at_633_nm": {"ε1": -6.5, "ε2": 18}, "interband_ε2": {"0.5 eV": 89, "0.75 eV": 54, "1 eV": 24, "1.25 eV": 18, "1.5 eV": 21, "2 eV": 17, "3 eV": 8.8, "5 eV": 4.1}, "plasmonic_quality_−ε1/ε2_at_633_nm": 0.36, "colour_CIELAB": {"L*": 81, "a*": 1, "b*": 1, "C*": 1}, "sunlight_absorbed_by_an_opaque_piece_percent": 36, "daylight_through_a_10_nm_film_percent": 27, "absorption_of_a_small_sphere_in_water_um2_per_um3": {"400 to 700 nm": 20, "700 to 1350 nm": 6.2}, "mean_interband_ε2_from_800_to_2500_nm": 36}, "structure": {"origin_choice": 2, "cell": {"a": 12.148}, "sites": [["Mg", "16c", 0, 0, 0], ["Mg", "48f", 0.4241, 0.125, 0.125], ["Rh", "32e", 0.2205, 0.2205, 0.2205], ["B", "8a", 0.125, 0.125, 0.125]], "relaxed_in": "r²SCAN", "starting_structure": "a calculated one from the Materials Project"}, "ground_state": {"method": "r²SCAN", "program": "dft", "energy_above_hull_meV_per_atom": 0, "magnetic_order": "none"}, "notes_on_the_results": {"notes": ["The DFT code found the electrons' ground state again for the spectrum, with its own PAW datasets, at the structure that an earlier build had relaxed. The spectrum's ε₁ includes, at each photon energy, the part from the empty bands above those that are summed, and from the atoms' cores where their datasets allow that.", "With the transitions between bands, the lowest plasmon lies at 12.44 eV, where the mean ε₁ rises through zero and ε₂, with the free electrons' part, is 1.3.", "The mean ε₂ of the transitions between bands is already over 1 at 0.3 eV, the lowest energy that is looked at, so no onset is given. A clear window, in which it stays under 1 just above the plasmon, is looked for only where the plasmon lies under 5 eV.", "The absorption of a small sphere of it in water has no strong, clear peak between 0.5 and 5 eV, but rises to 117 μm² per μm³ by 5 eV. The sphere's plasmon needs ε₁ near −3.5 and a small ε₂.", "ε₁ only grazes zero at the plasmon of 12.44 eV, so a small change in ε₁ would remove that crossing. At energies just above the plasmon it stays under 0.01, and it turns negative again at 12.45 eV. Its widest positive stretch after that is from 13.63 eV to the spectrum's end, at 24.00 eV."]}, "run_times": {"this_property": ["r²SCAN single point with independent-particle optics (26 atoms, 5×5×5 k-mesh, 173 empty bands, k·p interpolation between the k-points): 33 s on 16 vCPUs (Intel Xeon)."]}}